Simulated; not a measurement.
{"formula": "TaO(PO4)", "space_group": "Cc", "property": "orbital make-up of the electronic states", "method": {"name": "r²SCAN, with Löwdin's projections of the states", "program": "our DFT code", "known_error": "In our tests on 61 crystals, our DFT code and VASP agreed within 0.05 eV on a centre and 1 point on a share nine times in ten, but another choice of orbitals often changes a share by 10 to 60% of itself, and typically moves a centre by 0.1 eV, or by 0.3 for an early metal's d and 0.7 for a metal's p."}, "notes": ["Our DFT code projects the states on free atoms' orbitals, made orthogonal by Löwdin's method, and our own script averages over energy, so counts and shares are approximate.", "A shell's centre is the mean energy of the middle 80% of its filled states, over all its element's atoms, and its marks are the means around their 10% and 90% points. Its count includes its share of the bonds, so a formally empty shell has one too.", "What a shell has below the lowest energy that is counted, as in the 2s bands of N, O and F, is left out, so its count can be short.", "Energies are from the valence-band top, and states are counted down to −12 eV. A shell may have gaps between its marks, so its centre is a mean and needn't be a level. Weight in a distant band can pull a mark far out, and the centre too.", "The shares of the highest filled and the lowest empty state are means over any states that are degenerate with them. Those within 0.3 eV can differ, since a flatter band nearby can outweigh that state.", "The rest of the states lies in shells that aren't named, such as most elements' outer s, or in no orbital, as between the atoms. Most metals' empty p shells aren't projected on, so their neighbours' counts and shares take in part of that weight.", "These states are calculated without spin–orbit coupling, which would split Ta 5d.", "The remaining notes are on the crystal's structure and ground state.", "In a wide-gap oxide of Ti, V, Nb, Ta, Mo or W, the gap in r²SCAN is typically 0 to 15% below the measured edge of absorption, by our tests."], "caution": "The crystal's structure or ground state is in some doubt; see the notes after the results.", "values": {"filled_shells": {"Ta 5d": {"electrons_per_atom": 2.3, "centre_eV": -3.78, "lower_mark_eV": -7.2, "upper_mark_eV": -1.3}, "P 3p": {"electrons_per_atom": 1.0, "centre_eV": -5.35, "lower_mark_eV": -6.7, "upper_mark_eV": -2.3}, "O 2p": {"electrons_per_atom": 4.9, "centre_eV": -2.66, "lower_mark_eV": -6.4, "upper_mark_eV": -0.4}}, "shares_within_0.3_eV_of_the_valence_band_top_percent": {"O 2p": 97, "Ta 5d": 2, "the rest": 1}, "shares_within_0.3_eV_of_the_conduction_band_bottom_percent": {"Ta 5d": 80, "O 2p": 12, "P 3p": 4, "the rest": 4}, "shares_of_the_highest_filled_state_percent": {"O 2p": 97, "Ta 5d": 2, "the rest": 1}, "shares_of_the_lowest_empty_state_percent": {"Ta 5d": 85, "O 2p": 8, "P 3p": 4, "the rest": 3}}, "structure": {"cell": {"a": 7.442, "b": 7.404, "c": 7.486, "beta": 120.39}, "sites": [["Ta", "4a", 0, 0.247, 0], ["P", "4a", 0.2432, 0.3734, 0.7435], ["O", "4a", 0.0731, 0.4941, 0.5761], ["O", "4a", 0.149, 0.2538, 0.8406], ["O", "4a", 0.2447, 0.1791, 0.2448], ["O", "4a", 0.337, 0.2547, 0.6453], ["O", "4a", 0.4144, 0.4925, 0.9125]], "relaxed_in": "r²SCAN", "starting_structure": "a calculated one from the Open Quantum Materials Database"}, "ground_state": {"method": "r²SCAN", "program": "our DFT code", "energy_above_hull_meV_per_atom": 20, "magnetic_order": "none"}, "notes_on_the_results": {"notes": ["The remaining notes are on the crystal's structure and ground state.", "The crystal lies 20 meV per atom above another structure of this formula, one from the Materials Project in space group Pnma."]}, "run_times": {"this_property": ["Our DFT code, r²SCAN single point with density of states (14 atoms, 100 k-points, 1,296-point k-mesh for the density of states): 38 s on 16 vCPUs (AMD EPYC)."]}}